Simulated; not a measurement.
{"series": "β-Hydride elimination from X in GaH2X, in the gas", "what_changes": "the ligand X", "about": "These values are gathered from the members' own records, and the series may have further members that aren't given here. A pair of members is compared in the methods that have both. The methods disagree on it if two put it in opposite orders, each by more than any stated margin, and it's otherwise too close to tell if one is within that margin. Signs are counted likewise. A percentage is null where the mean size is within the margin. Agreement between methods doesn't show that they're right.", "quantities": [{"quantity": "the reaction's enthalpy at 298 K, in kJ/mol", "methods_and_checks": ["Single points, in Gaussian bases, on PBE0-D3(BJ) structures, with shared vibrational and spin–orbit terms. CCSD(T) is in a triple-zeta basis, with MP2's correction to quadruple zeta. A member may never have been made. The check that follows covers only the members that are marked as within it. On 16 measured enthalpies of reductive elimination (of H2, CH4, SiH4 or a halogen, mostly from groups 13 and 14), ωB97M-V is off by a mean of 11 kJ/mol (3.7%), and passes the marks that were set beforehand."], "members": [{"member": "GaH2Et (X = Et)", "ωB97M-V": 110.7, "PBE0-D3(BJ)": 125.3, "r²SCAN-D4": 117.3, "ωB97M(2)": 113.0, "CCSD(T)": 109.9}, {"member": "GaH2(nPr) (X = nPr, propyl)", "ωB97M-V": 101.0, "PBE0-D3(BJ)": 112.8, "r²SCAN-D4": 104.5, "ωB97M(2)": 103.6, "CCSD(T)": 102.1}, {"member": "GaH2(iPr) (X = iPr, isopropyl)", "ωB97M-V": 91.6, "PBE0-D3(BJ)": 103.5, "r²SCAN-D4": 95.4, "ωB97M(2)": 94.5, "CCSD(T)": 93.3}, {"member": "GaH2(iBu) (X = iBu, isobutyl)", "ωB97M-V": 93.3, "PBE0-D3(BJ)": 102.6, "r²SCAN-D4": 93.9, "ωB97M(2)": 96.0, "CCSD(T)": 95.7}, {"member": "GaH2(tBu) (X = tBu, tert-butyl)", "ωB97M-V": 80.4, "PBE0-D3(BJ)": 89.9, "r²SCAN-D4": 82.5, "ωB97M(2)": 83.8, "CCSD(T)": 84.0}, {"member": "GaH2(vinyl) (X = vinyl, vinyl)", "ωB97M-V": 171.5, "PBE0-D3(BJ)": 191.5, "r²SCAN-D4": 183.2, "ωB97M(2)": 169.4, "CCSD(T)": 169.0}, {"member": "GaH2(NHMe) (X = NHMe, methylamido)", "ωB97M-V": 156.7, "PBE0-D3(BJ)": 170.7, "r²SCAN-D4": 168.2, "ωB97M(2)": 161.9, "CCSD(T)": 159.3}, {"member": "GaH2(NMe2) (X = NMe2, dimethylamido)", "ωB97M-V": 144.2, "PBE0-D3(BJ)": 156.4, "r²SCAN-D4": 153.7, "ωB97M(2)": 150.4, "CCSD(T)": 149.0}, {"member": "GaH2(NEtMe) (X = NEtMe, ethylmethylamido)", "ωB97M-V": 123.0, "PBE0-D3(BJ)": 132.6, "r²SCAN-D4": 128.9, "ωB97M(2)": 129.8, "CCSD(T)": 130.8}, {"member": "GaH2(NEt2) (X = NEt2, diethylamido)", "ωB97M-V": 120.6, "PBE0-D3(BJ)": 130.3, "r²SCAN-D4": 126.2, "ωB97M(2)": 127.2, "CCSD(T)": 128.9}, {"member": "GaH2(NiPr2) (X = NiPr2, diisopropylamido)", "ωB97M-V": 115.5, "PBE0-D3(BJ)": 122.0, "r²SCAN-D4": 117.5, "ωB97M(2)": 121.8, "CCSD(T)": 124.4}, {"member": "GaH2(OMe) (X = OMe, methoxo)", "ωB97M-V": 147.9, "PBE0-D3(BJ)": 157.9, "r²SCAN-D4": 159.4, "ωB97M(2)": 151.2, "CCSD(T)": 150.5}, {"member": "GaH2(OEt) (X = OEt, ethoxo)", "ωB97M-V": 124.0, "PBE0-D3(BJ)": 131.0, "r²SCAN-D4": 131.3, "ωB97M(2)": 128.8, "CCSD(T)": 130.6}, {"member": "GaH2(OiPr) (X = OiPr, isopropoxo)", "ωB97M-V": 110.7, "PBE0-D3(BJ)": 115.8, "r²SCAN-D4": 115.9, "ωB97M(2)": 117.1, "CCSD(T)": 120.2}], "agreement": {"margin": 4.0, "all methods": {"on_each_member's_sign": {"agree": 14, "disagree": 0}, "on_each_pair's_order": {"agree": 82, "disagree": 1, "too_close_to_tell": 8}}, "PBE0-D3(BJ) against ωB97M-V": {"on_each_member's_sign": {"agree": 14, "disagree": 0}, "on_each_pair's_order": {"agree": 83, "disagree": 0, "too_close_to_tell": 8}, "mean_difference": 10.8, "mean_absolute_difference_as_percent_of_the_mean_size": 8.9, "mean_absolute_difference_in_changes_between_members_as_percent_of_their_mean_size": 13.7}, "r²SCAN-D4 against ωB97M-V": {"on_each_member's_sign": {"agree": 14, "disagree": 0}, "on_each_pair's_order": {"agree": 83, "disagree": 0, "too_close_to_tell": 8}, "mean_difference": 6.2, "mean_absolute_difference_as_percent_of_the_mean_size": 5.1, "mean_absolute_difference_in_changes_between_members_as_percent_of_their_mean_size": 14.2}, "ωB97M(2) against ωB97M-V": {"on_each_member's_sign": {"agree": 14, "disagree": 0}, "on_each_pair's_order": {"agree": 85, "disagree": 0, "too_close_to_tell": 6}, "mean_difference": 4.1, "mean_absolute_difference_as_percent_of_the_mean_size": 3.6, "mean_absolute_difference_in_changes_between_members_as_percent_of_their_mean_size": 8.8}, "CCSD(T) against ωB97M-V": {"on_each_member's_sign": {"agree": 14, "disagree": 0}, "on_each_pair's_order": {"agree": 85, "disagree": 0, "too_close_to_tell": 6}, "mean_difference": 4.04, "mean_absolute_difference_as_percent_of_the_mean_size": 3.7, "mean_absolute_difference_in_changes_between_members_as_percent_of_their_mean_size": 14.2}}}, {"quantity": "the saddle point's enthalpy over the separate reactants at 298 K, in kJ/mol", "methods_and_checks": ["Single points, in Gaussian bases, on PBE0-D3(BJ) structures, with shared vibrational and spin–orbit terms. CCSD(T) is in a triple-zeta basis, with MP2's correction to quadruple zeta. A member may never have been made. The check that follows covers only the members that are marked as within it. A check on 9 measured activation energies (of β-hydride elimination from alkyls of B, Al and Ga, and of the decay of SiH4, Si2H6 and GeH4) missed its marks, as only 5 gave a saddle in PBE0. With ωB97M-V added for such saddles, 9 of the same cases give one, and ωB97M-V is off by a mean of 10 kJ/mol (6.3%), and most on Si2H6, whose saddle lies under its products. Its changes between like molecules are 83% off, and too few are clear for a verdict."], "members": [{"member": "GaH2Et (X = Et)", "note": "It's within the check.", "ωB97M-V": 136.9, "PBE0-D3(BJ)": 130.9, "r²SCAN-D4": 116.6, "ωB97M(2)": 137.7, "CCSD(T)": 134.9}, {"member": "GaH2(nPr) (X = nPr, propyl)", "note": "It's within the check.", "ωB97M-V": 124.0, "PBE0-D3(BJ)": 117.6, "r²SCAN-D4": 102.7, "ωB97M(2)": 124.3, "CCSD(T)": 122.7}, {"member": "GaH2(iPr) (X = iPr, isopropyl)", "note": "It's within the check.", "ωB97M-V": 133.8, "PBE0-D3(BJ)": 126.3, "r²SCAN-D4": 112.4, "ωB97M(2)": 134.5, "CCSD(T)": 131.9}, {"member": "GaH2(tBu) (X = tBu, tert-butyl)", "note": "It's within the check.", "ωB97M-V": 136.9, "PBE0-D3(BJ)": 128.2, "r²SCAN-D4": 115.4, "ωB97M(2)": 137.7, "CCSD(T)": 135.1}, {"member": "GaH2(vinyl) (X = vinyl, vinyl)", "ωB97M-V": 203.9, "PBE0-D3(BJ)": 203.9, "r²SCAN-D4": 189.3, "ωB97M(2)": 205.1, "CCSD(T)": 203.9}, {"member": "GaH2(NHMe) (X = NHMe, methylamido)", "ωB97M-V": 160.7, "PBE0-D3(BJ)": 156.5, "r²SCAN-D4": 144.7, "ωB97M(2)": 163.9, "CCSD(T)": 161.8}, {"member": "GaH2(NMe2) (X = NMe2, dimethylamido)", "ωB97M-V": 162.3, "PBE0-D3(BJ)": 158.4, "r²SCAN-D4": 146.8, "ωB97M(2)": 165.6, "CCSD(T)": 163.2}, {"member": "GaH2(NEtMe) (X = NEtMe, ethylmethylamido)", "ωB97M-V": 144.1, "PBE0-D3(BJ)": 140.1, "r²SCAN-D4": 128.1, "ωB97M(2)": 147.3, "CCSD(T)": 146.4}, {"member": "GaH2(NEt2) (X = NEt2, diethylamido)", "ωB97M-V": 138.1, "PBE0-D3(BJ)": 134.6, "r²SCAN-D4": 122.2, "ωB97M(2)": 141.6, "CCSD(T)": 141.2}, {"member": "GaH2(NiPr2) (X = NiPr2, diisopropylamido)", "ωB97M-V": 132.4, "PBE0-D3(BJ)": 126.7, "r²SCAN-D4": 114.9, "ωB97M(2)": 134.6, "CCSD(T)": 134.6}, {"member": "GaH2(OMe) (X = OMe, methoxo)", "note": "In enthalpy the saddle lies below the separate products, so parting those takes more than this barrier.", "ωB97M-V": 142.0, "PBE0-D3(BJ)": 141.8, "r²SCAN-D4": 133.0, "ωB97M(2)": 145.8, "CCSD(T)": 146.3}, {"member": "GaH2(OEt) (X = OEt, ethoxo)", "note": "In enthalpy the saddle lies below the separate products, so parting those takes more than this barrier.", "ωB97M-V": 121.9, "PBE0-D3(BJ)": 117.9, "r²SCAN-D4": 107.3, "ωB97M(2)": 126.3, "CCSD(T)": 127.6}, {"member": "GaH2(OiPr) (X = OiPr, isopropoxo)", "note": "In enthalpy the saddle lies below the separate products, so parting those takes more than this barrier.", "ωB97M-V": 109.4, "PBE0-D3(BJ)": 104.5, "r²SCAN-D4": 93.6, "ωB97M(2)": 114.3, "CCSD(T)": 115.9}], "agreement": {"margin": 4.0, "all methods": {"on_each_member's_sign": {"agree": 13, "disagree": 0}, "on_each_pair's_order": {"agree": 66, "disagree": 0, "too_close_to_tell": 12}}, "PBE0-D3(BJ) against ωB97M-V": {"on_each_member's_sign": {"agree": 13, "disagree": 0}, "on_each_pair's_order": {"agree": 67, "disagree": 0, "too_close_to_tell": 11}, "mean_difference": -4.54, "mean_absolute_difference_as_percent_of_the_mean_size": 3.2, "mean_absolute_difference_in_changes_between_members_as_percent_of_their_mean_size": 11.5}, "r²SCAN-D4 against ωB97M-V": {"on_each_member's_sign": {"agree": 13, "disagree": 0}, "on_each_pair's_order": {"agree": 66, "disagree": 0, "too_close_to_tell": 12}, "mean_difference": -16.9, "mean_absolute_difference_as_percent_of_the_mean_size": 11.9, "mean_absolute_difference_in_changes_between_members_as_percent_of_their_mean_size": 15.9}, "ωB97M(2) against ωB97M-V": {"on_each_member's_sign": {"agree": 13, "disagree": 0}, "on_each_pair's_order": {"agree": 66, "disagree": 0, "too_close_to_tell": 12}, "mean_difference": 2.48, "mean_absolute_difference_as_percent_of_the_mean_size": 1.7, "mean_absolute_difference_in_changes_between_members_as_percent_of_their_mean_size": 7.4}, "CCSD(T) against ωB97M-V": {"on_each_member's_sign": {"agree": 13, "disagree": 0}, "on_each_pair's_order": {"agree": 66, "disagree": 0, "too_close_to_tell": 12}, "mean_difference": 1.47, "mean_absolute_difference_as_percent_of_the_mean_size": 1.8, "mean_absolute_difference_in_changes_between_members_as_percent_of_their_mean_size": 13.7}}}]}